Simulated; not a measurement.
{"formula": "SrCa2SnTe4", "space_group": "P2/m", "property": "quasiparticle band gap", "method": {"name": "G₀W₀ from r²SCAN, without phonons or spin–orbit coupling, but for the values that name the coupling", "program": "dft", "known_error": "In our tests on 16 semiconductors with heavy atoms, none an oxide, G₀W₀ from r²SCAN missed the measured band gap by 0.2 eV on average without spin–orbit coupling, and by 0.13 with it."}, "notes": ["For the gap with spin–orbit coupling, each band edge is moved as the coupling moves it in r²SCAN.", "The DFT code gives the quasiparticle levels, and our own scripts extrapolate them in plane waves and k-points and interpolate them onto a denser mesh of k-points.", "Coordinates of k are in the reciprocal axes of the conventional cell."], "values": {"band_gap_eV": 2.65, "gap_type": "indirect, but nearly direct", "valence_top_at": "zone-boundary point k = (0, 0, 0.5)", "conduction_bottom_at": "zone-boundary point k = (0.5, 0, 0)", "least_direct_gap_eV": 2.67, "least_direct_gap_at": "zone-boundary point k = (0, 0, 0.5)", "numerical_error_eV": 0.06, "quasiparticle_weight_at_valence_top": 0.78, "quasiparticle_weight_at_conduction_bottom": 0.79, "gap_between_the_same_states_in_r²SCAN_eV": 2.03, "gap_between_the_same_states_with_bare_exchange_eV": 6.5, "band_gap_with_spin_orbit_eV": 2.53, "least_direct_gap_with_spin_orbit_eV": 2.55}, "structure": {"cell": {"a": 7.885, "b": 4.548, "c": 7.912, "beta": 109.41}, "sites": [["Sr", "1a", 0, 0, 0], ["Ca", "1f", 0, 0.5, 0.5], ["Ca", "1g", 0.5, 0, 0.5], ["Sn", "1e", 0.5, 0.5, 0], ["Te", "2m", 0.2536, 0, 0.7444], ["Te", "2n", 0.2584, 0.5, 0.2593]], "relaxed_in": "r²SCAN+rVV10", "starting_structure": "a calculated one from the Alexandria database"}, "ground_state": {"method": "r²SCAN+rVV10", "program": "dft", "energy_above_hull_meV_per_atom": 35, "band_gap_eV": 1.96, "band_gap_with_spin_orbit_eV": 1.89, "magnetic_order": "none"}, "notes_on_the_results": {"notes": ["G₀W₀ starts from r²SCAN without rVV10, whose gap on this structure is 2.00 eV.", "Other k-points, in another valley or along a flat band, lie so near an edge in energy that whether the gap is direct is too close to tell. Taken at face value, the conduction band is 0.02 eV higher at the zone-boundary point k = (0, 0, 0.5) than at the zone-boundary point k = (0.5, 0, 0).", "In r²SCAN+rVV10 the conduction-band bottom lies elsewhere, at Γ. G₀W₀ puts the band there 0.21 eV above its own bottom.", "On 64 k-points, with the screening and the empty bands cut off at 100 eV, G₀W₀'s gap is an unconverged 2.55 eV. Extrapolating the mesh, from 30 and 64 points, changes that by −0.01 eV. Extrapolating the basis, by runs with harder PAW files and cutoffs of up to 260 eV on a coarser mesh, and by a remainder that is fitted to higher cutoffs in small cells, changes it by +0.10 eV. The numerical error is about ±0.06 eV, mostly from the basis."]}, "run_times": {"this_property": ["G₀W₀@r²SCAN quasiparticle energies with their ground state, 4 runs (8 atoms): from 12 s (2 k-points, 662 bands, 100 eV screening cutoff) to 70 s (2 k-points, 1,346 bands, 165 eV screening cutoff) on 4 vCPUs (Intel Xeon), summing to 2.5 min.", "G₀W₀@r²SCAN quasiparticle energies with their ground state, 2 runs (8 atoms): 31 s (30 k-points, 662 bands, 100 eV screening cutoff) and 68 s (2 k-points, 2,605 bands, 260 eV screening cutoff) on 16 vCPUs (Intel Xeon).", "G₀W₀@r²SCAN quasiparticle energies with their ground state (8 atoms, 64 k-points, 662 bands, 100 eV screening cutoff): 36 s on 60 vCPUs (Intel Xeon).", "r²SCAN+rVV10 single point with band energies, 2 runs (8 atoms, 32 k-points): 9 s (bands at 13 k-points) and 21 s (bands at 17 k-points) on 4 vCPUs (Intel Xeon).", "r²SCAN single point, 2 runs (8 atoms): 8 s (32 k-points) and 24 s (128 k-points) on 4 vCPUs (AMD EPYC).", "r²SCAN single point with band energies, 2 runs (8 atoms, 32 k-points): 9 s (bands at 29 k-points) and 20 s (bands at 94 k-points) on 4 vCPUs (AMD EPYC).", "r²SCAN+SOC single point with band energies (8 atoms, 32 k-points, with a search for the band edges over many further k-points): 16 s on 16 vCPUs (Intel Xeon).", "Together these used 83 vCPU-minutes."]}}